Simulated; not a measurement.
{"formula": "SrLaAuTe3", "space_group": "Pnma", "property": "Mössbauer parameters", "of": {"nucleus": "197Au"}, "method": {"name": "r²SCAN+rVV10", "program": "dft", "known_error": "Those of linear gold(I) were 11 to 38% too small, and those of square-planar gold(III) up to 1.9 mm/s off, most of all where the measured one is near zero."}, "notes": ["Spin–orbit coupling is left out, which can move the gradients at and beside Au and Te. In our tests it moved some heavy elements' by next to nothing, and Bi's in Bi₂Se₃ by over half.", "The remaining notes are on the crystal's structure and ground state.", "Without spin–orbit coupling, a narrow gap in r²SCAN+rVV10 of a compound of Sb, Te, Hg or Tl can be too wide as well as too narrow.", "With spin–orbit coupling a gap in r²SCAN+rVV10 is usually too narrow, so it needn't be nearer the real one than the gap without."], "caution": "The crystal's structure or ground state is in some doubt; see the notes after the results.", "values": {"sites": {"Au": {"isomer_shift_mm_per_s": null, "quadrupole_splitting_mm_per_s": -0.75, "Vzz_1e21_V_per_m2": -6.92, "asymmetry": 0.35, "Vzz_axis": "towards a neighbouring Te"}}}, "structure": {"cell": {"a": 11.733, "b": 4.452, "c": 14.773}, "sites": [["Sr", "4c", 0.2255, 0.25, 0.0085], ["La", "4c", 0.4796, 0.25, 0.245], ["Au", "4c", 0.2572, 0.25, 0.7206], ["Te", "4c", 0.084, 0.25, 0.5965], ["Te", "4c", 0.2326, 0.25, 0.339], ["Te", "4c", 0.4504, 0.25, 0.6071]], "relaxed_in": "r²SCAN+rVV10", "starting_structure": "a calculated one from the Open Quantum Materials Database"}, "ground_state": {"method": "r²SCAN+rVV10", "program": "dft", "energy_above_hull_meV_per_atom": 44, "magnetic_order": "none"}, "notes_on_the_results": {"notes": ["The parameters are for atoms at rest. Velocities are for the γ ray of 77.3 keV. The splitting has the sign of eQVzz, for the ground level's tabulated quadrupole moment Q of +547 mb (Stone, IAEA, INDC(NDS)-0833, 2021).", "At Au the isomer shift comes out as −0.46 mm/s.", "By Löwdin's projections in the DFT code, Au's d orbitals hold 9.76 electrons, and dxy + dx²−y² − (dxz + dyz)/2 − dz² is +0.02, with z along the axis of Vzz. These counts move charge from anions to cations, so they compare only between sites with like neighbours, and to about 0.03 electron. A positive imbalance makes Vzz more positive, but uneven p orbitals, which aren't counted, often outweigh it.", "The isomer shift is against a source in Pt, from the density at the nucleus by a straight line that is fitted to the measured shifts of 12 sites. It misses those by nearly a fifth of their range, so the shift isn't given as a value.", "The remaining notes are on the crystal's structure and ground state.", "The ground state's band edges weren't searched for again with spin–orbit coupling, so its gap with that may be too wide."]}, "run_times": {"this_property": ["r²SCAN+rVV10 single point with electric field gradients (24 atoms, 60 k-points): 57 s on 4 vCPUs (Intel Xeon).", "r²SCAN+rVV10 single point (24 atoms, 60 k-points): 37 s on 16 vCPUs (AMD EPYC).", "Together these used 14 vCPU-minutes."]}}